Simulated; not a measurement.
{"property": "hyperfine couplings of a paramagnetic defect, as ESR and ENDOR would see them", "host": "zinc-blende GaAs", "formula": "GaAs", "defect": "O on a site of As next to S on a site of As", "symbol": "O_As–S_As", "charge": 1, "spin_S": "1/2", "method": "Every coupling is calculated by DFT, and not measured, in the plane-wave PAW program VASP 6.6.1 (a patched build), with the tensors as in Szász, Hornos, Marsman and Gali (Phys. Rev. B 88, 075202). Each is under its method's name: the screened hybrid HSE06; DD-PBE0, an unscreened hybrid with a share of 1/ε∞ = 0.086 of exact exchange (with ε∞ from r²SCAN in our DFT code); the meta-GGA r²SCAN; or the GGA PBEsol. With less exact exchange a trapped carrier tends to spread further. The cell has 216 sites, on r²SCAN's lattice from our DFT code, with one mean-value k-point, a cutoff of 400 eV and the PAW files As_GW, Ga_GW, O and S_GW. The starting structure and the spin came from an earlier search over sites, shapes and spins, in r²SCAN and HSE06 in our DFT code. HSE06 relaxed it at that spin, aiming at forces under 0.05 eV/Å. Each method was then made self-consistent at that one structure and spin, from HSE06's orbitals. To show the one k-point's error, which is probably smaller in the hybrids, PBEsol was also run on a 2×2×2 Monkhorst–Pack mesh. The contact term includes VASP's perturbative term for the core's polarisation at O, which VASP finds with a GGA's potential in every method. It leaves out the frozen core's polarisation at As, Ga and S. No quadrupole coupling is given for Ga, as the field gradient there depends too much on the PAW file or on spin–orbit coupling. The calculation is scalar-relativistic, with no spin–orbit coupling, and so has no g shift and no orbital term. It has no vibrations either. Nuclear spins, moments and abundances are from EasySpin's table, after Stone (IAEA INDC(NDS)-0658 and 0650).", "lab_check": "For nuclei other than transition-metal guests' own, the method passed its check against 73 measured couplings of 45 centres: HSE06's median error in a coupling's size was 7%, with 65 within 30%. DD-PBE0's was 7%, r²SCAN's 10% and PBEsol's 19%. HSE06's median error in 16 measured quadrupole couplings' sizes was 8%, and 58 of 71 centres had the point group of their source's model. Signs weren't checked, and many of the measured values were read from abstracts or from others' tables. Another 8 measured centres have no finished calculation.", "known_error": "In tests in HSE06 on a few centres, the largest coupling of the atom with the most spin changed by up to 7% in a cell twice as large (5 centres, in SiC, AlN, Si₃N₄ and HfO₂), by up to 3% with a higher cutoff and finer grids (9 centres), and by under 1% when relaxed further (10). In the first two of those tests, weaker couplings changed by up to 11% and 6%. All of those were at the Γ point. For five more centres in smaller cells of InGaZnO₄, In₂O₃ and ZnO, three of them at a mean-value point, the higher cutoff and finer grids changed none by over 4%. In narrower gaps the spin reaches further, and the errors are larger: for Se⁺ in Si, in PBEsol, 512 sites on a mesh changed the nearest Si's coupling by about 20%, and a weaker one by over a factor of two. Each PAW file was tested on a few small radicals or free ions, against all-electron X2C in PySCF in the same functional, with the coupling's operator by our own code. Each isotope below has VASP's error in a for the worst test with s-like spin, and for the worst with pure p or d spin, whose a comes from polarisation alone, where there was such a test. Those errors are percentages of the all-electron HSE06 value, and a positive one lies on the side away from zero. With p or d spin, much of r²SCAN's and PBEsol's difference from HSE06 in a is this error in the core's treatment, so b and the atoms' spins compare the functionals more fairly. The field gradients weren't tested in that way. Quadrupole couplings of B, Zn, Ga, Ge and In may be somewhat off. Searching 61 defects again, with three times the random moves, found a lower state at 7 of their 183 stable charges (4%).", "definitions": "Couplings are for H = S·A·I, with the state's whole spin S, and include the sign of the isotope's magnetic moment. The isotropic part a is the contact term. The axial part b is half of the dipolar principal value of largest size, so an axial tensor has a + 2b along its axis and a − b across it. At g = 2, 28.0 MHz splits a line by 1 mT. Vzz is the electric field gradient's principal value of largest size, and η is |Vxx − Vyy|/|Vzz|. In the methods other than HSE06, b and Vzz are from the principal values whose axes lie nearest to HSE06's. An atom's spin is the net spin, in electrons, of all the space that is nearer to it than to any other atom, so a vacancy's is shared among its neighbours. The parts by angular momentum are those within its PAW sphere, which misses much of a diffuse orbital and can take in some of a neighbour's. Places are in Å from the defect's middle. They and the axes are in the Cartesian frame of the primitive cell below. A small v is a vacancy.", "notes": ["In the search this charge was never the lowest, at any Fermi level in the gap, so it would be seen only out of equilibrium, as after light or irradiation."], "structure_in_HSE06": {"in_words": "One S lies on a 4-fold site of As, with 4 Ga at 2.44 to 2.50 Å. One O lies 0.61 Å from a 4-fold site of As, with 3 Ga at 2.01 Å. Those two atoms are 4.64 Å apart.", "atoms_as_element_x_y_z_spin": ["S -1.64 1.64 0.16 0.06", "O 1.64 -1.64 -0.16 0.08", "Ga 0.16 -2.59 -1.12 0.02", "Ga 2.59 -0.16 -1.13 0.02", "Ga 2.61 -2.61 1.30 0.01", "Ga -3.04 3.04 1.60 0.01", "Ga -2.98 0.15 -1.26 0.00", "Ga -0.15 2.98 -1.26 0.00", "Ga -0.14 0.14 1.50 0.43"]}, "spin_on_all_atoms_by_element": {"HSE06": {"As": 0.29, "Ga": 0.57, "O": 0.08, "S": 0.06}, "DD-PBE0": {"As": 0.31, "Ga": 0.55, "O": 0.08, "S": 0.06}, "r²SCAN": {"As": 0.3, "Ga": 0.56, "O": 0.08, "S": 0.06}, "PBEsol": {"As": 0.33, "Ga": 0.54, "O": 0.08, "S": 0.06}, "PBEsol on the mesh": {"As": 0.33, "Ga": 0.54, "O": 0.08, "S": 0.06}}, "isotopes": {"¹⁷O": {"I": "5/2", "γ/2π_MHz/T": -5.774, "Q_barn": -0.0256, "natural_abundance_percent": 0.038, "tests_on_radicals": {"with s-like spin": {"all_electron_a_in_HSE06_MHz": -275, "VASP's_error_percent": {"HSE06": 3, "r²SCAN": 15, "PBEsol": 6}}, "with pure p spin": {"all_electron_a_in_HSE06_MHz": -58.8, "VASP's_error_percent": {"HSE06": 5, "r²SCAN": 69, "PBEsol": 19}}, "VASP's_error_in_b_in_HSE06_percent": 2}}, "³³S": {"I": "3/2", "γ/2π_MHz/T": 3.272, "Q_barn": -0.0678, "natural_abundance_percent": 0.76, "tests_on_radicals": {"with s-like spin": {"all_electron_a_in_HSE06_MHz": 230, "VASP's_error_percent": {"HSE06": 1, "r²SCAN": -3, "PBEsol": 3}}, "with pure p spin": {"all_electron_a_in_HSE06_MHz": 34.3, "VASP's_error_percent": {"HSE06": -1, "r²SCAN": -18, "PBEsol": 18}}, "VASP's_error_in_b_in_HSE06_percent": 0}}, "⁶⁹Ga": {"I": "3/2", "γ/2π_MHz/T": 10.248, "Q_barn": 0.171, "natural_abundance_percent": 60.108, "tests_on_radicals": {"with s-like spin": {"all_electron_a_in_HSE06_MHz": 1783, "VASP's_error_percent": {"HSE06": 1, "r²SCAN": -4, "PBEsol": 1}}, "with pure p spin": {"all_electron_a_in_HSE06_MHz": -310, "VASP's_error_percent": {"HSE06": 6, "r²SCAN": 39, "PBEsol": 2}}, "VASP's_error_in_b_in_HSE06_percent": 3}}, "⁷⁵As": {"I": "3/2", "γ/2π_MHz/T": 7.315, "Q_barn": 0.314, "natural_abundance_percent": 100.0, "tests_on_radicals": {"with s-like spin": {"all_electron_a_in_HSE06_MHz": 1127, "VASP's_error_percent": {"HSE06": 2, "r²SCAN": -3, "PBEsol": 3}}, "with pure p spin": {"all_electron_a_in_HSE06_MHz": -25.0, "VASP's_error_percent": {"HSE06": 43, "r²SCAN": 218, "PBEsol": -30}}, "VASP's_error_in_b_in_HSE06_percent": 1}}}, "about_the_shells": "No symmetry was imposed on the runs. The approximate point group has those of the crystal's operations that keep the nearby atoms within 0.07 Å (0.2 Å in a flexible network, if its bonds match), and the main spins and their couplings within 15%, in HSE06 or on a mesh if one was run. Spins and tensors are averaged over it, since the supercell and its k-point often have less symmetry than the defect. Where they split like nuclei by more than that, the group found is too low. A shell is the nuclei of one element that lie about as far from the defect's middle and whose principal values match within about 5% of the largest, by symmetry or by chance. Its values are their mean, and its place, neighbours and axis are those of one of them. Only the defect's own atoms, those with the most spin and the most strongly coupled are given, and none that lies nearly as close to the defect's image in the next cell. The values are for one frozen structure, whose spin can be gathered on fewer atoms than ESR finds. A real centre that hops or tunnels between like distortions shows their average, and one on another of the host's sites may differ.", "approximate_point_group": "Cs", "shells": [{"nucleus": "¹⁷O", "count": 1, "role": "the defect's own", "place_Å": "1.64 -1.64 -0.16", "from_the_nearest_atom_with_the_most_spin_Å": 3.01, "neighbours": "3 Ga at 2.01 Å", "spin_on_each_atom": {"HSE06": 0.077, "DD-PBE0": 0.077, "r²SCAN": 0.079, "PBEsol": 0.078, "PBEsol on the mesh": 0.079}, "spin_in_its_sphere_in_HSE06": {"s": 0.009, "p": 0.033}, "isotropic_a_MHz": {"HSE06": -84.7, "DD-PBE0": -88.0, "r²SCAN": -86.9, "PBEsol": -94.0, "PBEsol on the mesh": -88.8}, "core's_part_of_a_in_HSE06_MHz": 4.25, "axial_b_MHz": {"HSE06": -6.92, "DD-PBE0": -6.8, "r²SCAN": -7.53, "PBEsol": -6.36, "PBEsol on the mesh": -6.74}, "principal_values_in_HSE06_MHz": [-98.5, -77.9, -77.7], "axis_of_b_in_HSE06": "0.65 -0.65 -0.41", "quadrupole_coupling_eQVzz/h_MHz": {"HSE06": 7.0, "DD-PBE0": 6.65, "r²SCAN": 6.74, "PBEsol": 6.32, "PBEsol on the mesh": 6.29}, "η_in_HSE06": 0.01}, {"nucleus": "³³S", "count": 1, "role": "the defect's own", "place_Å": "-1.64 1.64 0.16", "from_the_nearest_atom_with_the_most_spin_Å": 2.5, "neighbours": "4 Ga at 2.44 to 2.50 Å", "spin_on_each_atom": {"HSE06": 0.062, "DD-PBE0": 0.06, "r²SCAN": 0.063, "PBEsol": 0.057, "PBEsol on the mesh": 0.056}, "spin_in_its_sphere_in_HSE06": {"s": 0.005, "p": 0.029, "d": 0.003}, "isotropic_a_MHz": {"HSE06": 25.7, "DD-PBE0": 21.4, "r²SCAN": 27.1, "PBEsol": 17.8, "PBEsol on the mesh": 21.8}, "axial_b_MHz": {"HSE06": 4.85, "DD-PBE0": 4.74, "r²SCAN": 4.89, "PBEsol": 4.43, "PBEsol on the mesh": 4.16}, "principal_values_in_HSE06_MHz": [35.4, 21.1, 20.6], "axis_of_b_in_HSE06": "0.65 -0.65 0.38", "quadrupole_coupling_eQVzz/h_MHz": {"HSE06": 2.74, "DD-PBE0": 2.57, "r²SCAN": 2.55, "PBEsol": 2.29, "PBEsol on the mesh": 2.9}, "η_in_HSE06": 0.43}, {"nucleus": "⁶⁹Ga", "count": 1, "role": "the one with the most spin in HSE06", "place_Å": "-0.14 0.14 1.50", "neighbours": "2 As at 2.48 Å and 1 S at 2.50 Å", "spin_on_each_atom": {"HSE06": 0.426, "DD-PBE0": 0.386, "r²SCAN": 0.413, "PBEsol": 0.35, "PBEsol on the mesh": 0.354}, "spin_in_its_sphere_in_HSE06": {"s": 0.163, "p": 0.181, "d": -0.001}, "isotropic_a_MHz": {"HSE06": 2602, "DD-PBE0": 2318, "r²SCAN": 2490, "PBEsol": 2034, "PBEsol on the mesh": 2059}, "axial_b_MHz": {"HSE06": 75.6, "DD-PBE0": 68.4, "r²SCAN": 76.4, "PBEsol": 60.9, "PBEsol on the mesh": 61.9}, "principal_values_in_HSE06_MHz": [2753, 2526, 2526], "axis_of_b_in_HSE06": "-0.43 0.43 0.80"}, {"nucleus": "⁷⁵As", "count": 2, "place_Å": "-1.58 -1.23 2.98", "from_the_nearest_atom_with_the_most_spin_Å": 2.48, "neighbours": "4 Ga at 2.44 to 2.48 Å", "spin_on_each_atom": {"HSE06": 0.087, "DD-PBE0": 0.084, "r²SCAN": 0.086, "PBEsol": 0.078, "PBEsol on the mesh": 0.08}, "spin_in_its_sphere_in_HSE06": {"s": 0.006, "p": 0.041, "d": 0.001}, "isotropic_a_MHz": {"HSE06": 120, "DD-PBE0": 105, "r²SCAN": 120, "PBEsol": 95.5, "PBEsol on the mesh": 87.2}, "axial_b_MHz": {"HSE06": 28.9, "DD-PBE0": 27.8, "r²SCAN": 28.8, "PBEsol": 25.4, "PBEsol on the mesh": 26.5}, "principal_values_in_HSE06_MHz": [178, 93.5, 89.3], "axis_of_b_in_HSE06": "-0.57 -0.45 0.69", "quadrupole_coupling_eQVzz/h_MHz": {"HSE06": 28.8, "DD-PBE0": 30.5, "r²SCAN": 28.7, "PBEsol": 32.1, "PBEsol on the mesh": 32.5}, "η_in_HSE06": 0.51}, {"nucleus": "⁶⁹Ga", "count": 2, "place_Å": "-0.16 2.98 4.43", "from_the_nearest_atom_with_the_most_spin_Å": 4.08, "neighbours": "4 As at 2.45 Å", "spin_on_each_atom": {"HSE06": 0.025, "DD-PBE0": 0.025, "r²SCAN": 0.024, "PBEsol": 0.025, "PBEsol on the mesh": 0.024}, "spin_in_its_sphere_in_HSE06": {"s": 0.005, "p": 0.012, "d": 0.004}, "isotropic_a_MHz": {"HSE06": 80.1, "DD-PBE0": 81.0, "r²SCAN": 81.0, "PBEsol": 81.6, "PBEsol on the mesh": 71.7}, "axial_b_MHz": {"HSE06": 6.26, "DD-PBE0": 6.1, "r²SCAN": 6.62, "PBEsol": 5.71, "PBEsol on the mesh": 5.64}, "principal_values_in_HSE06_MHz": [92.6, 74.7, 73.0], "axis_of_b_in_HSE06": "0.73 -0.52 -0.44"}, {"nucleus": "⁷⁵As", "count": 2, "caution": "Some of these results are doubtful; see the notes after them.", "place_Å": "-4.40 -1.27 5.83", "from_the_nearest_atom_with_the_most_spin_Å": 6.23, "neighbours": "4 Ga at 2.45 to 2.46 Å", "spin_on_each_atom": {"HSE06": 0.018, "DD-PBE0": 0.019, "r²SCAN": 0.019, "PBEsol": 0.019, "PBEsol on the mesh": 0.02}, "spin_in_its_sphere_in_HSE06": {"s": 0.002, "p": 0.009}, "isotropic_a_MHz": {"HSE06": 38.2, "DD-PBE0": 39.3, "r²SCAN": 40.9, "PBEsol": 42.1, "PBEsol on the mesh": 37.1}, "axial_b_MHz": {"HSE06": 6.05, "DD-PBE0": 6.25, "r²SCAN": 6.56, "PBEsol": 6.14, "PBEsol on the mesh": 6.84}, "principal_values_in_HSE06_MHz": [50.3, 32.7, 31.7], "axis_of_b_in_HSE06": "-0.58 -0.49 0.65", "quadrupole_coupling_eQVzz/h_MHz": {"HSE06": -6.3, "DD-PBE0": -7.46, "r²SCAN": -6.7, "PBEsol": -8.74, "PBEsol on the mesh": -2.66}, "η_in_HSE06": 0.44, "notes_on_the_results": {"caution": ["Between the one k-point and the mesh, PBEsol differs by over a third in this shell's quadrupole coupling, so every method is rough there."]}}, {"nucleus": "⁷⁵As", "count": 1, "place_Å": "-4.41 4.41 0.14", "from_the_nearest_atom_with_the_most_spin_Å": 6.19, "neighbours": "4 Ga at 2.43 to 2.46 Å", "spin_on_each_atom": {"HSE06": 0.012, "DD-PBE0": 0.012, "r²SCAN": 0.013, "PBEsol": 0.013, "PBEsol on the mesh": 0.012}, "spin_in_its_sphere_in_HSE06": {"s": 0.001, "p": 0.006}, "isotropic_a_MHz": {"PBEsol": 15.1, "PBEsol on the mesh": 24.1}, "axial_b_MHz": {"HSE06": 4.41, "DD-PBE0": 4.65, "r²SCAN": 4.82, "PBEsol": 4.7, "PBEsol on the mesh": 3.99}, "principal_values_in_HSE06_MHz": [25.2, 12.2, 11.7], "axis_of_b_in_HSE06": "0.64 -0.64 0.44", "quadrupole_coupling_eQVzz/h_MHz": {"PBEsol": 20.6, "PBEsol on the mesh": 14.0}, "η_in_HSE06": 0.05}, {"nucleus": "⁷⁵As", "count": 1, "caution": "Some of these results are doubtful; see the notes after them.", "place_Å": "-7.23 7.23 0.15", "from_the_nearest_atom_with_the_most_spin_Å": 10.12, "neighbours": "4 Ga at 2.45 to 2.47 Å", "spin_on_each_atom": {"HSE06": 0.004, "DD-PBE0": 0.005, "r²SCAN": 0.004, "PBEsol": 0.006, "PBEsol on the mesh": 0.005}, "spin_in_its_sphere_in_HSE06": {"p": 0.002}, "isotropic_a_MHz": {"HSE06": 6.02, "DD-PBE0": 7.54, "r²SCAN": 7.32, "PBEsol": 10.3, "PBEsol on the mesh": 10.3}, "axial_b_MHz": {"HSE06": 1.46, "DD-PBE0": 1.8, "r²SCAN": 1.73, "PBEsol": 2.12, "PBEsol on the mesh": 0.95}, "principal_values_in_HSE06_MHz": [8.93, 4.59, 4.54], "axis_of_b_in_HSE06": "0.65 -0.65 0.39", "quadrupole_coupling_eQVzz/h_MHz": {"HSE06": -8.98, "DD-PBE0": -9.67, "r²SCAN": -9.36, "PBEsol": -10.4, "PBEsol on the mesh": -5.08}, "η_in_HSE06": 0.21, "notes_on_the_results": {"caution": ["Between the one k-point and the mesh, PBEsol differs by over a third in this shell's quadrupole coupling, so every method is rough there."]}}], "agreement_between_methods": {"about": "Each is against HSE06. The overlap is 1 − Σ|s − s′|/Σ(|s| + |s′|) over all atoms, and is 1 where their spins are the same. The counts and the mean are over the shells above that have a principal value of 5 MHz or more in HSE06, and the mean is of the changes' sizes, in the principal value whose axis lies nearest to that of HSE06's largest.", "DD-PBE0": {"overlap_of_the_atoms'_spins": 0.95, "shells_with_the_same_sign_of_a": "8 of 8", "same_strongest_shell": true, "mean_change_in_the_largest_principal_value_percent": 8}, "r²SCAN": {"overlap_of_the_atoms'_spins": 0.98, "shells_with_the_same_sign_of_a": "8 of 8", "same_strongest_shell": true, "mean_change_in_the_largest_principal_value_percent": 6}, "PBEsol": {"overlap_of_the_atoms'_spins": 0.9, "shells_with_the_same_sign_of_a": "8 of 8", "same_strongest_shell": true, "mean_change_in_the_largest_principal_value_percent": 18}}, "host_crystal": {"space_group": "F-43m", "primitive_cell_Å": ["2.8340 -2.8341 0.0000", "-2.8340 0.0000 -2.8340", "2.8340 2.8341 0.0000"], "supercell_matrix": [[3, 6, 3], [3, 0, 3], [3, 0, -3]], "nearest_image_Å": 17}, "run_times": ["a rough start in PBEsol or PBEsol+U, an HSE06 relaxation, and the couplings in HSE06 and then in the three other methods, and in PBEsol on a mesh, in VASP (216 atoms): 12,320 s on 32 vCPUs (AMD EPYC)."]}